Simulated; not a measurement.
{"formula": "InCl", "space_group": "Cmcm", "property": "orbital make-up of the electronic states", "method": {"name": "r²SCAN+rVV10, with Löwdin's projections of the states", "program": "our DFT code", "known_error": "In our tests on 61 crystals, our DFT code and VASP agreed within 0.05 eV on a centre and 1 point on a share nine times in ten, but another choice of orbitals often changes a share by 10 to 60% of itself, and typically moves a centre by 0.1 eV, or by 0.3 for an early metal's d and 0.7 for a metal's p."}, "notes": ["Our DFT code projects the states on free atoms' orbitals, made orthogonal by Löwdin's method, and our own script averages over energy, so counts and shares are approximate.", "A shell's centre is the mean energy of the middle 80% of its filled states, over all its element's atoms, and its marks are the means around their 10% and 90% points. Its count includes its share of the bonds, so a formally empty shell has one too.", "Energies are from the valence-band top, and states are counted down to −17 eV. A shell may have gaps between its marks, so its centre is a mean and needn't be a level. Weight in a distant band can pull a mark far out, and the centre too.", "The shares of the highest filled and the lowest empty state are means over any states that are degenerate with them. Those within 0.3 eV can differ, since a flatter band nearby can outweigh that state.", "The rest of the states lies in shells that aren't named, such as most elements' outer s, or in no orbital, as between the atoms.", "These states are calculated without spin–orbit coupling, which would split In 5p.", "The remaining notes are on the crystal's structure and ground state.", "The gap of a halide in r²SCAN+rVV10 is typically 25 to 35% too narrow, by our tests."], "values": {"filled_shells": {"In 5s": {"electrons_per_atom": 1.7, "centre_eV": -3.43, "lower_mark_eV": -6.3, "upper_mark_eV": -0.9}, "In 5p": {"electrons_per_atom": 1.0, "centre_eV": null, "lower_mark_eV": null, "upper_mark_eV": -1.9}, "Cl 3p": {"electrons_per_atom": 5.4, "centre_eV": -4.05, "lower_mark_eV": -5.7, "upper_mark_eV": -2.3}}, "shares_within_0.3_eV_of_the_valence_band_top_percent": {"In 5s": 68, "Cl 3p": 26, "In 5p": 5, "the rest": 2}, "shares_within_0.3_eV_of_the_conduction_band_bottom_percent": {"In 5p": 78, "Cl 3p": 5, "In 5s": 2, "the rest": 14}, "shares_of_the_highest_filled_state_percent": {"In 5s": 71, "Cl 3p": 28, "the rest": 1}, "shares_of_the_lowest_empty_state_percent": {"In 5p": 81, "Cl 3p": 4, "the rest": 15}}, "structure": {"cell": {"a": 4.187, "b": 12.122, "c": 4.434}, "sites": [["In", "4c", 0, 0.1075, 0.25], ["Cl", "4c", 0, 0.3395, 0.25]], "relaxed_in": "r²SCAN+rVV10", "starting_structure": "a calculated one from the Materials Project"}, "ground_state": {"method": "r²SCAN+rVV10", "program": "our DFT code", "energy_above_hull_meV_per_atom": 7, "magnetic_order": "none"}, "notes_on_the_results": {"notes": ["Part of In 5p lies far down, among the s bands, which pull its lower mark down to −16.2 eV, and can pull its centre too, which comes out at −5.59 eV, so neither is given as a value."]}, "run_times": {"this_property": ["Our DFT code, r²SCAN+rVV10 single point with density of states (4 atoms, 294 k-points, 2,548-point k-mesh for the density of states): 11 s on 16 vCPUs (AMD EPYC)."]}}